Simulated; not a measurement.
{"formula": "Ba7Ga4Sb9", "space_group": "Pmmn", "property": "relaxed structure and formation energy", "method": {"name": "r²SCAN+rVV10", "program": "dft"}, "notes": ["A learned potential took the relaxation's first steps, and DFT finished it. No distortion of lower symmetry was looked for, except any that an order of spins or orbitals brings, so the crystal may be unstable against one.", "The values with spin–orbit coupling rest on a further run, with no atom moved. All the others leave it out.", "The hull is built from a list of measured and predicted phases of these elements, in the same method. Most of those were relaxed by a learned potential and then loosely by DFT, which in a few left the potential's cell as it was.", "The states at the Fermi level are averaged over about 0.1 eV.", "A label such as Ba1 counts that element's sites, in the structure's order.", "The formation energy is relative to bcc Ba, α-Ga and rhombohedral Sb.", "Our list of phases has no other structure of this formula, so none was compared."], "structure": {"origin_choice": 2, "cell": {"a": 10.848, "b": 18.107, "c": 7.133}, "sites": [["Ba", "2a", 0.25, 0.25, 0.0784], ["Ba", "4e", 0.25, 0.5355, 0.0398], ["Ba", "8g", 0.0214, 0.626, 0.5427], ["Ga", "4e", 0.25, 0.1231, 0.7417], ["Ga", "4f", 0.5697, 0.25, 0.9425], ["Sb", "2a", 0.25, 0.25, 0.5452], ["Sb", "2b", 0.25, 0.75, 0.3271], ["Sb", "2b", 0.25, 0.75, 0.79], ["Sb", "4e", 0.25, 0.008, 0.52], ["Sb", "8g", 0.0402, 0.118, 0.9542]], "relaxed_in": "r²SCAN+rVV10", "before_relaxation": {"source": "a calculated one from the Materials Project", "space_group": "Pmmn", "origin_choice": 2, "cell": {"a": 10.988, "b": 18.385, "c": 7.225}, "sites": [["Ba", "2a", 0.25, 0.25, 0.0764], ["Ba", "4e", 0.25, 0.536, 0.041], ["Ba", "8g", 0.021, 0.6255, 0.5425], ["Ga", "4e", 0.25, 0.1225, 0.7412], ["Ga", "4f", 0.5694, 0.25, 0.9422], ["Sb", "2a", 0.25, 0.25, 0.5438], ["Sb", "2b", 0.25, 0.75, 0.3304], ["Sb", "2b", 0.25, 0.75, 0.7883], ["Sb", "4e", 0.25, 0.0071, 0.5206], ["Sb", "8g", 0.0398, 0.1178, 0.9545]]}}, "values": {"formation_energy_eV_per_atom": -0.967, "energy_above_hull_meV_per_atom": 0, "cohesive_energy_eV_per_atom": 3.61, "band_gap_eV": 0.0, "states_at_fermi_level_per_eV_per_atom": 0.03, "unenhanced_sommerfeld_coefficient_mJ_per_K2_per_mol_of_atoms": 0.07, "density_g_per_cm3": 5.54, "volume_Å3_per_atom": 35.03, "magnetic_order": "none", "formation_energy_with_spin_orbit_eV_per_atom": -0.969, "band_gap_with_spin_orbit_eV": 0.0, "states_at_fermi_level_with_spin_orbit_per_eV_per_atom": 0.03, "dimensions_of_bonding": 3, "is_polar": false, "nearest_neighbours_Å": {"Ga–Sb": 2.62, "Ba–Ga": 3.32, "Ba–Sb": 3.33}, "neighbours": {"Ba1": "4 Ga (2 at 3.32 and 2 at 3.60 Å) and 5 Sb (1 at 3.33 and 4 at 3.42 Å) [1 more Sb at 3.80 Å]", "Ba2": "8 Sb (6 at 3.49 to 3.79 and 2 at 4.27 to 4.39 Å) and 1 Ga at 3.57 Å [2 more Ga at 4.35 Å]", "Ba3": "7 Sb at 3.47 to 3.78 Å and 1 Ga at 3.58 Å", "Ga1": "4 Sb (1 at 2.62, 1 at 2.69 and 2 at 2.74 Å) and 4 Ba (1 at 3.32, 1 at 3.57 and 2 at 3.58 Å)", "Ga2": "4 Sb (2 at 2.67, 1 at 2.73 and 1 at 2.74 Å) and 1 Ba at 3.60 Å", "Sb1": "2 Ga at 2.69 Å (117° apart) and 6 Ba (1 at 3.33, 4 at 3.76 and 1 at 3.80 Å)", "Sb2": "2 Ga at 2.74 Å (91° apart), 1 Sb at 3.30 Å and 4 Ba at 3.68 Å [2 more Ba at 4.39 Å]", "Sb3": "2 Ga at 2.73 Å (91° apart), 2 Sb at 3.30 and 3.83 Å and 6 Ba (4 at 3.78 and 2 at 4.27 Å)", "Sb4": "1 Ga at 2.62 Å and 6 Ba at 3.47 to 3.79 Å", "Sb5": "2 Ga at 2.67 and 2.74 Å (109° apart) and 5 Ba at 3.42 to 3.65 Å"}, "shortest_distances_of_other_pairs_Å": {"Ga–Ga": 3.91}, "lowest_mixture_of_other_formulas": [{"formula": "Ba3GaSb3", "space_group": "Pnma", "share_of_atoms": 0.5, "formation_energy_eV_per_atom": -1.123, "structure_is_from": "the Materials Project"}, {"formula": "BaGa2Sb2", "space_group": "Pnma", "share_of_atoms": 0.321, "formation_energy_eV_per_atom": -0.664, "structure_is_from": "the Materials Project"}, {"formula": "Ba2Sb3", "space_group": "P2_1/c", "share_of_atoms": 0.179, "formation_energy_eV_per_atom": -1.057, "structure_is_from": "the Materials Project"}], "energy_above_that_mixture_meV_per_atom": -4}, "measured": ["Measured: density 5.58 g/cm³ (orthorhombic, calculated from X-ray cell)."], "notes_on_the_results": {"notes": ["The relaxed crystal is itself among the listed phases, one from the Materials Project, and the Materials Project or the COD lists a sample in its space group.", "No moments survive from a start with parallel spins."], "on_the_method": {"known_error": "On compounds with a large volume per atom in our tests, it missed measured formation enthalpies by 0.06 eV per atom and volumes by 1.7% on average. Its competing phases and elements may have used any of our builds. Put on one zero, their energies agreed within 0.13 meV per atom in nine of ten, but about one magnetic run in fifty ended in another state."}}, "run_times": {"relaxation_and_ground_state": ["The learned potential PET-MAD, first guess at the structure, which DFT may not use (40 atoms): 13 s on 4 vCPUs (AMD EPYC).", "r²SCAN+rVV10 single point, 3 runs (40 atoms): from 31 s (30 k-points, light settings) to 48 s (30 k-points, spin-polarised, light settings) on 16 vCPUs (AMD EPYC), summing to 1.9 min.", "r²SCAN+rVV10 relaxation, 2 runs (40 atoms): 37 s (60 k-points, 2 steps) and 76 s (30 k-points, 6 steps) on 16 vCPUs (AMD EPYC).", "r²SCAN+rVV10 single point with band energies (40 atoms, 36 k-points, bands at 66 k-points): 96 s on 16 vCPUs (AMD EPYC).", "r²SCAN+rVV10 single point with density of states (40 atoms, 18 k-points, 144-point k-mesh for the density of states): 45 s on 16 vCPUs (AMD EPYC).", "r²SCAN+rVV10+SOC single point with density of states (40 atoms, 18 k-points, 144-point k-mesh for the density of states): 3.2 min on 16 vCPUs (AMD EPYC).", "Together these used 2.5 vCPU-hours."]}}